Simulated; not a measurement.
{"series": "A molecule parts over two of the surface's atoms (the etchant: HF; the surface: fluorinated wurtzite ZnO(0001), with 5.6 bridging F per nm²; the site: 2; the cation's halogens: F; the atoms to which its halves are drawn: Zn and O)", "what_changes": "the proton's relay", "about": "These values are gathered from the members' own records, and the series may have further members that aren't given here. A pair of members is compared in the methods that have both. The methods disagree on it if two put it in opposite orders, each by more than any stated margin, and it's otherwise too close to tell if one is within that margin. Signs are counted likewise. A percentage is null where the mean size is within the margin. Agreement between methods doesn't show that they're right.", "quantities": [{"quantity": "the barrier from the lowest earlier minimum on the surface to the saddle, in eV", "methods_and_checks": ["Plane-wave PAW DFT on slabs in VASP 6.6.1, with no zero-point terms. A learned potential proposed the structures, r²SCAN+rVV10 converged them, and any other method is a single point on those. This sort of step hasn't been checked against measurements. Where 17 saddles from the same search were set against experiments, mostly for small molecules on silicon and metals, r²SCAN+rVV10's energy from the gas was off by 0.38 eV on average (70% of their mean size), and too low in 16. These checks, and any counts of repeated searches, are from calculations in our DFT code, another code. The quickest 26 of 28 steps that were searched afresh in both codes had the same sort of outcome, though in one a search found only a part of the path. Their r²SCAN+rVV10 barriers and other energies differed by a mean 0.018 eV (under 2%), and by at most 0.05 eV but for two reaction energies (0.13 and 0.28 eV), whose searches probably found different products. The other 2 weren't compared. RPBE has no dispersion term, so can put a state that dispersion binds, as it does a large adsorbed molecule, far too high. The methods' agreement is therefore also counted without it."], "agreement": {"margin": 0.03, "all methods but RPBE": {"on_each_pair's_order": {"agree": 1, "disagree": 0}}, "all methods": {"on_each_pair's_order": {"agree": 1, "disagree": 0}}, "HSE06-D3(BJ) against r²SCAN+rVV10": {"on_each_pair's_order": {"agree": 1, "disagree": 0}, "mean_difference": 0.125, "mean_absolute_difference_as_percent_of_the_mean_size": 11.5}, "rev-vdW-DF2 against r²SCAN+rVV10": {"on_each_pair's_order": {"agree": 1, "disagree": 0}, "mean_difference": 0.095, "mean_absolute_difference_as_percent_of_the_mean_size": 8.8}, "RPBE against r²SCAN+rVV10": {"on_each_pair's_order": {"agree": 1, "disagree": 0}, "mean_difference": 0.285, "mean_absolute_difference_as_percent_of_the_mean_size": 26.3}}}, {"quantity": "the largest rise on the whole way from the reactants to the products, any desorption included, in eV", "methods_and_checks": ["Plane-wave PAW DFT on slabs in VASP 6.6.1, with no zero-point terms. A learned potential proposed the structures, r²SCAN+rVV10 converged them, and any other method is a single point on those. This sort of step hasn't been checked against measurements. Where 17 saddles from the same search were set against experiments, mostly for small molecules on silicon and metals, r²SCAN+rVV10's energy from the gas was off by 0.38 eV on average (70% of their mean size), and too low in 16. These checks, and any counts of repeated searches, are from calculations in our DFT code, another code. The quickest 26 of 28 steps that were searched afresh in both codes had the same sort of outcome, though in one a search found only a part of the path. Their r²SCAN+rVV10 barriers and other energies differed by a mean 0.018 eV (under 2%), and by at most 0.05 eV but for two reaction energies (0.13 and 0.28 eV), whose searches probably found different products. The other 2 weren't compared. RPBE has no dispersion term, so can put a state that dispersion binds, as it does a large adsorbed molecule, far too high. The methods' agreement is therefore also counted without it."], "agreement": {"margin": 0.03, "all methods but RPBE": {"on_each_pair's_order": {"agree": 0, "disagree": 0, "too_close_to_tell": 1}}, "all methods": {"on_each_pair's_order": {"agree": 0, "disagree": 0, "too_close_to_tell": 1}}, "HSE06-D3(BJ) against r²SCAN+rVV10": {"on_each_pair's_order": {"agree": 0, "disagree": 0, "too_close_to_tell": 1}, "mean_difference": 0.115, "mean_absolute_difference_as_percent_of_the_mean_size": 9.8}, "rev-vdW-DF2 against r²SCAN+rVV10": {"on_each_pair's_order": {"agree": 0, "disagree": 0, "too_close_to_tell": 1}, "mean_difference": 0.09, "mean_absolute_difference_as_percent_of_the_mean_size": 7.7}, "RPBE against r²SCAN+rVV10": {"on_each_pair's_order": {"agree": 0, "disagree": 0, "too_close_to_tell": 1}, "mean_difference": 0.195, "mean_absolute_difference_as_percent_of_the_mean_size": 16.6}}}, {"quantity": "the saddle's energy from the gas, in eV", "methods_and_checks": ["Plane-wave PAW DFT on slabs in VASP 6.6.1, with no zero-point terms. A learned potential proposed the structures, r²SCAN+rVV10 converged them, and any other method is a single point on those. This sort of step hasn't been checked against measurements. Where 17 saddles from the same search were set against experiments, mostly for small molecules on silicon and metals, r²SCAN+rVV10's energy from the gas was off by 0.38 eV on average (70% of their mean size), and too low in 16. These checks, and any counts of repeated searches, are from calculations in our DFT code, another code. The quickest 26 of 28 steps that were searched afresh in both codes had the same sort of outcome, though in one a search found only a part of the path. Their r²SCAN+rVV10 barriers and other energies differed by a mean 0.018 eV (under 2%), and by at most 0.05 eV but for two reaction energies (0.13 and 0.28 eV), whose searches probably found different products. The other 2 weren't compared. RPBE has no dispersion term, so can put a state that dispersion binds, as it does a large adsorbed molecule, far too high. The methods' agreement is therefore also counted without it."], "agreement": {"margin": 0.03, "all methods but RPBE": {"on_each_pair's_order": {"agree": 1, "disagree": 0}}, "all methods": {"on_each_pair's_order": {"agree": 1, "disagree": 0}}, "HSE06-D3(BJ) against r²SCAN+rVV10": {"on_each_pair's_order": {"agree": 1, "disagree": 0}, "mean_difference": 0.24, "mean_absolute_difference_as_percent_of_the_mean_size": 35.8}, "rev-vdW-DF2 against r²SCAN+rVV10": {"on_each_pair's_order": {"agree": 1, "disagree": 0}, "mean_difference": 0.285, "mean_absolute_difference_as_percent_of_the_mean_size": 42.5}, "RPBE against r²SCAN+rVV10": {"on_each_pair's_order": {"agree": 1, "disagree": 0}, "mean_difference": 1.02, "mean_absolute_difference_as_percent_of_the_mean_size": 153.0}}}, {"quantity": "the reaction energy, in eV"}, {"quantity": "the adsorption energy, in eV", "methods_and_checks": ["Plane-wave PAW DFT on slabs in VASP 6.6.1, with no zero-point terms. A learned potential proposed the structures, r²SCAN+rVV10 converged them, and any other method is a single point on those. This sort of step hasn't been checked against measurements. Where 17 saddles from the same search were set against experiments, mostly for small molecules on silicon and metals, r²SCAN+rVV10's energy from the gas was off by 0.38 eV on average (70% of their mean size), and too low in 16. These checks, and any counts of repeated searches, are from calculations in our DFT code, another code. The quickest 26 of 28 steps that were searched afresh in both codes had the same sort of outcome, though in one a search found only a part of the path. Their r²SCAN+rVV10 barriers and other energies differed by a mean 0.018 eV (under 2%), and by at most 0.05 eV but for two reaction energies (0.13 and 0.28 eV), whose searches probably found different products. The other 2 weren't compared. RPBE has no dispersion term, so can put a state that dispersion binds, as it does a large adsorbed molecule, far too high. The methods' agreement is therefore also counted without it."], "agreement": {"margin": 0.03, "all methods but RPBE": {"on_each_pair's_order": {"agree": 1, "disagree": 0}}, "all methods": {"on_each_pair's_order": {"agree": 1, "disagree": 0}}, "HSE06-D3(BJ) against r²SCAN+rVV10": {"on_each_pair's_order": {"agree": 1, "disagree": 0}, "mean_difference": 0.12, "mean_absolute_difference_as_percent_of_the_mean_size": 7.4}, "rev-vdW-DF2 against r²SCAN+rVV10": {"on_each_pair's_order": {"agree": 1, "disagree": 0}, "mean_difference": 0.195, "mean_absolute_difference_as_percent_of_the_mean_size": 12.1}, "RPBE against r²SCAN+rVV10": {"on_each_pair's_order": {"agree": 1, "disagree": 0}, "mean_difference": 0.735, "mean_absolute_difference_as_percent_of_the_mean_size": 45.5}}}]}